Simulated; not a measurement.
{"fragment": "MoO2", "formula": "MoO2", "face": "Mo(321)", "about": "Part of a network of reactions for the thermal atomic layer deposition of Mo on itself. The slab was cut from the crystal at rev-vdW-DF2's lattice (a = 3.149 Å), and is 8.2 Å thick, with its lowest 45% of atoms held. It has narrow (110) terraces, between close-packed steps. In rev-vdW-DF2's tests of this slab with Cl, CO and an adatom, a finer k-mesh than the energies' moved an energy of adsorption by up to 0.02 eV (0.9%), a wider cell (where the site was the same) by 0.010 eV (0.5%), and more held layers by 0.007 eV (0.4%), where the percentages are of those energies' mean size.", "method": "Plane-wave PAW DFT. rev-vdW-DF2 made the structures and vibrations, from starts that learned potentials proposed, and r²SCAN+rVV10, optB88-vdW and RPBE are single points on those structures. optB88-vdW is close kin to rev-vdW-DF2, so their agreement shows little, and RPBE has no dispersion, so it binds large fragments too weakly. A star marks what is adsorbed. Each fragment is alone in its cell on a clean face, where a film that grows is crowded and rough. Energies are electronic, with no zero-point energy unless they say so. The slab is Mo66, with its lowest 30 atoms held, in a cell of 1.11 nm² by 22.5 Å, with a dipole correction. Its k-mesh is 2×2 shifted for structures and 3×3 for energies, which are extrapolated from a Gaussian smearing of 0.2 eV. Each energy had a search for lower electronic states. rev-vdW-DF2's also tested for a magnet, and the other methods have spin only where it found one. Free molecules and solids were relaxed in rev-vdW-DF2 too, in cells and meshes of their own, and each method has one cutoff for them and the slab. Atoms count as bonded within 1.22 times the sum of their covalent radii plus 0.1 Å, and hollows of different stacking aren't told apart. Wavenumbers are with the slab held still, so by the reduced mass the stretch of a bond to one of its atoms is too low, by up to about half where that atom is much the lighter.", "search": "The learned potential PET-MAD relaxed 112 starts, which were made by docking it at random sites. It then tried 64 changes to the lowest. Another learned potential relaxed 144 more starts. DFT relaxed 3 of the proposed structures.", "known_errors": ["Against 9 binding energies of H, O and small molecules on Ru, Rh and Ir, derived from measurements, the mean absolute error was 0.33 eV (29% of the mean size) in rev-vdW-DF2, 0.49 (43%) in r²SCAN+rVV10, 0.33 (29%) in optB88-vdW and 0.29 (25%) in RPBE. In rev-vdW-DF2, all of them were too strong. RPBE's error is mostly that of NH₃ and two alkanes, which it binds too weakly or not at all. In rev-vdW-DF2, 7 differences between them of over 0.2 eV (0.61 on average) were 25% off, and 100% had the right sign. So rev-vdW-DF2 missed our pass mark (0.2 eV and 25%, with differences under 50% off and 85% right in sign). Trends between faces are barely tested. No measured case had a halogen, a precursor or a large ligand, or was on Mo or a compound.", "In all 26 whole reactions that were checked against tabulated enthalpies (of metal halides, carbonyls and RuO₄), all four methods put the way from the gaseous precursor to the film too far uphill, by a mean 1.6 to 1.9 eV a molecule (47% to 57% of the mean size). Their spread doesn't show this error, and how it's shared among the steps is unknown.", "A random 75 early fragments were searched again, about three times as hard and from another seed. In rev-vdW-DF2 that found a state over 0.1 eV lower (3% of a mean formation energy) in 6 of them, by at most 0.8 eV. The larger ones among them had had about 50 to 65 starts on PET-MAD, where later ones have 112."], "first_starts_that_became_something_else_on_PET-MAD": {"MoO* + O*": 5, "Mo* + 2 O*": 1}, "adsorption_energy_eV": {"reaction": "MoO2(g) → MoO2*", "unpaired_electrons_in_the_gas": 2, "rev-vdW-DF2": -7.7, "r²SCAN+rVV10": -8.03, "optB88-vdW": -7.57, "RPBE": -6.19, "range": "1.84 eV, 25% of their mean size (0.46 eV without RPBE)", "signs": "agree"}, "formation_energy_eV": {"reaction": "Mo(solid) + 2 H2O(g) → MoO2* + 2 H2(g)", "rev-vdW-DF2": -3.42, "r²SCAN+rVV10": -3.59, "optB88-vdW": -3.59, "RPBE": -2.6, "range": "0.99 eV, 30% of their mean size (0.17 eV without RPBE)", "signs": "agree"}, "desorption": {"about": "Whole, by detailed balance with an ideal gas, assuming that every collision sticks with no barrier, on 15 sites a nm². It may react sooner. The adsorbate's atoms vibrate harmonically on a rigid slab, with imaginary modes and those under 50 cm⁻¹ raised to that, which understates the entropy of what is loosely bound.", "°C": [200, 300, 400], "rev-vdW-DF2_zero_point_change_on_adsorbing_eV": 0.04, "free_energy_of_adsorption_at_10_Pa_eV": {"rev-vdW-DF2": [-6.23, -5.93, -5.64], "r²SCAN+rVV10": [-6.56, -6.27, -5.97], "optB88-vdW": [-6.1, -5.8, -5.51], "RPBE": [-4.72, -4.42, -4.13]}, "log10_rate_constant_per_s": {"rev-vdW-DF2": [-62.5, -48.3, -38.4], "r²SCAN+rVV10": [-66.0, -51.3, -40.9], "optB88-vdW": [-61.1, -47.2, -37.5], "RPBE": [-46.4, -35.1, -27.1], "range": [19.6, 16.2, 13.8], "range_without_RPBE": [4.9, 4.1, 3.4]}}, "in_rev-vdW-DF2": {"bonded": "Mo to 6 Mo; O to 3 Mo; O to 2 Mo", "bonds_to_the_slab_Å": {"Mo1–Mo(s)": [2.42, 2.7, 2.82, 2.92, 3.0, 3.06], "O2–Mo(s)": [2.08, 2.12, 2.47], "O3–Mo(s)": [2.04, 2.07]}, "own_bonds_Å": {"Mo1–O2": 2.02, "Mo1–O3": 2.0}, "bader_charge_e": -1.56, "bader_charges_e": {"Mo1": 0.67, "O2": -1.13, "O3": -1.11}, "work_function_eV": {"clean": 4.45, "with_it": 4.48}, "d_band_centre_of_the_bonded_atoms_when_clean_eV": -0.19, "largest_move_of_a_slab_atom_Å": 0.12, "wavenumbers_cm-1": "123 135 211 323 334 356 402 492 538", "poses_and_their_eV_above_it_on_the_structures_mesh": [["Mo to 6 Mo; O to 3 Mo; O to 2 Mo", 0.0], ["Mo to 6 Mo; O to 3 Mo; O to 2 Mo", 0.38], ["Mo to 6 Mo; O to 1 Mo; O to 2 Mo", 0.52]], "structure_Å": "Mo1 0.00 0.00 0.76; O2 1.26 1.57 0.86; O3 -1.40 -1.24 1.46; Mo(s) 1.21 -1.80 -1.39; Mo(s) -0.82 0.10 -1.51; Mo(s) 0.13 2.55 -0.64; Mo(s) 2.20 0.55 -0.70; Mo(s) -0.76 -2.62 0.07; Mo(s) -2.84 -0.71 0.12; Mo(s) 3.09 3.00 0.00"}, "run_times": ["a search for a fragment's poses with the learned potential PET-MAD (69 atoms): 375 s on 16 vCPUs (AMD EPYC).", "relaxations with a learned potential, and not DFT (69 atoms): 23 s on one shared H100.", "rev-vdW-DF2 relaxation of a slab, 4 runs (66 to 69 atoms): 29 to 347 s each on 16 vCPUs (AMD EPYC, Intel Xeon).", "rev-vdW-DF2 single point on a slab, with a search for lower electronic states, 3 runs (66 to 69 atoms): 15 to 422 s each on 16 vCPUs (AMD EPYC).", "r²SCAN+rVV10 single point on a slab, with a search for lower electronic states, 2 runs (66 to 69 atoms): 109 to 259 s each on 16 vCPUs (AMD EPYC).", "optB88-vdW single point on a slab, with a search for lower electronic states, 2 runs (66 to 69 atoms): 31 to 75 s each on 16 vCPUs (AMD EPYC).", "RPBE single point on a slab, with a search for lower electronic states, 2 runs (66 to 69 atoms): 29 to 134 s each on 16 vCPUs (AMD EPYC, Intel Xeon).", "rev-vdW-DF2 force constants of an adsorbate by finite differences in the DFT code (69 atoms): 308 s on 16 vCPUs (AMD EPYC)."]}